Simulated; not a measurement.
{"formula": "La2Y6Sc", "space_group": "P-6m2", "property": "relaxed structure and formation energy", "method": {"name": "r²SCAN", "program": "our DFT code", "known_error": "On alloys and other crystals with few anions or none in our tests, it missed measured formation enthalpies by 0.05 eV per atom and volumes by 1.5% on average. Its competing phases and elements may have used any of our builds. Put on one zero, their energies agreed within 0.13 meV per atom in nine of ten, but about one magnetic run in fifty ended in another state."}, "notes": ["A learned potential took the relaxation's first steps, and DFT finished it. No distortion of lower symmetry was looked for, except any that an order of spins or orbitals brings, so the crystal may be unstable against one.", "The hull is built from a list of measured and predicted phases of these elements, in the same method. Most of those were relaxed by a learned potential and then loosely by DFT, which in a few left the potential's cell as it was.", "In our tests the cohesive energies of 22 transition metals missed by 0.4 eV per atom on average, and a compound carries its elements' errors in proportion.", "The states at the Fermi level are averaged over about 0.1 eV.", "A label such as Y1 counts that element's sites, in the structure's order.", "The formation energy is relative to double hcp La, hcp Y (ferromagnetic in r²SCAN, unlike the real metal; the moments lower that metal by about 40 meV per Y atom) and hcp Sc (ferromagnetic in r²SCAN, unlike the real metal; the moments lower that metal by about 40 meV per Sc atom).", "Our list of phases has no other structure of this formula, so none was compared.", "r²SCAN can give a metal moments that are too large, or that the real one lacks, and can choose the wrong order."], "caution": "Some of these results are doubtful; see the notes after them.", "values": {"formation_energy_eV_per_atom": 0.086, "energy_above_hull_meV_per_atom": 86, "cohesive_energy_eV_per_atom": 3.98, "band_gap_eV": 0.0, "states_at_fermi_level_per_eV_per_atom": 0.84, "unenhanced_sommerfeld_coefficient_mJ_per_K2_per_mol_of_atoms": 1.98, "density_g_per_cm3": 4.67, "volume_Å3_per_atom": 33.86, "magnetic_order": "ferrimagnetic", "kind_of_order_is_decided_in_this_method": false, "net_moment_μB_per_formula_unit": 0.35, "dimensions_of_bonding": 3, "is_polar": false, "nearest_neighbours_Å": {"Y–Y": 3.39, "Y–Sc": 3.42, "La–Y": 3.62}, "neighbours": {"La": "6 Y (3 at 3.62 and 3 at 3.78 Å) and 6 La at 3.63 Å [anticuboctahedron]", "Y1": "3 Sc at 3.42 Å and 9 Y (3 at 3.56 and 6 at 3.63 Å) [anticuboctahedron]", "Y2": "9 Y (3 at 3.56 and 6 at 3.63 Å) and 3 La at 3.78 Å [anticuboctahedron]", "Y3": "7 Y (1 at 3.39 and 6 at 3.63 Å) and 3 La at 3.62 Å", "Sc": "6 Y at 3.42 Å and 6 Sc at 3.63 Å [anticuboctahedron]"}, "lowest_mixture_of_other_formulas": [{"formula": "Y", "share_of_atoms": 0.667}, {"formula": "La", "share_of_atoms": 0.222}, {"formula": "Sc", "share_of_atoms": 0.111}], "energy_above_that_mixture_meV_per_atom": 86}, "structure": {"cell": {"a": 3.626, "c": 26.763}, "sites": [["La", "2g", 0, 0, 0.3264], ["Y", "2g", 0, 0, 0.1011], ["Y", "2h", "1/3", "2/3", 0.2087], ["Y", "2h", "1/3", "2/3", 0.4366], ["Sc", "1c", "1/3", "2/3", 0]], "relaxed_in": "r²SCAN", "before_relaxation": {"source": "a calculated one from the Alexandria database", "space_group": "P-6m2", "cell": {"a": 3.587, "c": 26.408}, "sites": [["La", "2g", 0, 0, 0.3261], ["Y", "2g", 0, 0, 0.1007], ["Y", "2h", "1/3", "2/3", 0.2084], ["Y", "2h", "1/3", "2/3", 0.437], ["Sc", "1c", "1/3", "2/3", 0]]}}, "repeats": [{"of": "relaxation and ground state", "report": ["VASP relaxed La₂Y₆Sc again in r²SCAN, from our DFT code's structure but with its own starting spins, with VASP's own PAW files and energies of the elements. Our DFT code's values are in brackets.", "It has space group P-6m2, with a = 3.616 Å (3.626 Å), c = 26.951 Å (26.763 Å), and no atom shifted by more than 0.064 Å within the cell.", "Formation energy: 0.090 eV per atom (0.086).", "Volume: 33.90 Å³ per atom (33.86).", "Gap: 0.00 eV (0.00).", "Net moment: 4.78 μB per formula unit (0.35).", "Largest site moment: 0.50 μB (0.42).", "Magnetism: undecided, since no order with opposed spins converged. The results here are for parallel spins, which make it ferromagnetic, with a net moment of 4.78 μB per formula unit (μ₀M = 0.183 T). The moments within atomic spheres, whose radii are about 0.4 of each atom's shortest bond and so grow with it, are La 0.14, Y1 0.36, Y2 0.30, Y3 0.32, Sc 0.50 μB.", "No other order converged."], "run_times": {"this_calculation": ["The learned potential PET-OMat, finite-difference Hessian to precondition DFT's relaxation (9 atoms): 12 s on 4 vCPUs (AMD EPYC)."]}}], "notes_on_the_results": {"notes": ["The magnetic order is undecided, since the lowest states are too close to rank with confidence."]}, "run_times": {"relaxation_and_ground_state": ["The learned potential PET-MAD, first guess at the structure, which DFT may not use (9 atoms): 17 s on 4 vCPUs (Intel Xeon).", "Our DFT code, r²SCAN single point, 32 runs (9 atoms): from 17 s (242 k-points, light settings) to 5.0 min (242 k-points, spin-polarised, light settings) on 4 vCPUs, summing to 53 min.", "Our DFT code, r²SCAN single point, 25 runs (spin-polarised): from 17 s (18 atoms, 121 k-points, light settings) to 3.5 min (18 atoms, 144 k-points, light settings) on 16 vCPUs, summing to 25 min.", "Our DFT code, r²SCAN relaxation, 3 runs (9 atoms, 200 k-points, spin-polarised): from 30 s to 37 s (both of those: 4 steps) on 16 vCPUs, summing to 1.7 min.", "Our DFT code, r²SCAN single point with band energies (9 atoms, 392 k-points, bands at 88 k-points, spin-polarised): 35 s on 16 vCPUs (AMD EPYC).", "Together these used 11 vCPU-hours."]}}